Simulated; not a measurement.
{"formula": "K3TaPo4", "space_group": "I-43m", "property": "effective masses", "method": {"name": "r²SCAN+rVV10 without spin–orbit coupling or phonons, as the bare bands' conductivity masses, averaged over each edge's carriers at 300 K", "program": "The DFT code and BoltzTraP2 26.3.1", "known_error": "Without spin–orbit coupling, masses in compounds of Tl, Pb, Bi, Po or At can be far off, and in our tests on two lead chalcogenides were about four times the measured ones or more."}, "notes": ["The distance to the next band is the least at one k-point, among the states within 0.1 eV of the edge.", "Spin–orbit coupling on its heavy atoms can change the masses markedly.", "Spin–orbit coupling splits a degenerate valence top, and in our tests on nine cubic crystals made the holes' density-of-states mass 1.8 times lighter.", "The remaining notes are on the crystal's structure and ground state.", "One compound that might be among its lowest competing phases, Ta₂₁Po₁₃ (structure by analogy, space group P6mm, with 136 atoms in its primitive cell), went uncalculated, so the energy above the hull may be too low.", "Nearly all the compounds of Po from which the hull is built are copies of like elements' compounds, so a missing competing phase is likelier than usual.", "The ground state's two gaps alone don't show whether spin–orbit coupling has inverted the bands.", "Without spin–orbit coupling, the gap in r²SCAN+rVV10 of a compound of Pb, Bi or Po can be far wider than the real one, as it is in PbTe and Bi₂Te₃.", "With spin–orbit coupling a gap in r²SCAN+rVV10 is usually too narrow, unless the bands are inverted, so it needn't be nearer the real one than the gap without."], "structure": {"cell": {"a": 8.615}, "sites": [["K", "6b", 0, 0.5, 0.5], ["Ta", "2a", 0, 0, 0], ["Po", "8c", 0.1819, 0.1819, 0.1819]], "relaxed_in": "r²SCAN+rVV10", "starting_structure": "a guess, made by putting other elements into another crystal's structure, with its cell estimated from like compounds, by learned potentials and a fit to DFT's volumes"}, "values": {"electron_mass_mₑ": 0.92, "electron_density_of_states_mass_mₑ": 1.5, "effective_density_of_conduction_states_at_300_K_per_cm3": 4.5e+19, "conduction_bottom_at": "H", "distance_to_the_next_conduction_band_eV": 0.0, "hole_mass_mₑ": 0.68, "hole_density_of_states_mass_mₑ": 1.4, "effective_density_of_valence_states_at_300_K_per_cm3": 4.2e+19, "valence_top_at": "H", "distance_to_the_next_valence_band_eV": 0.0}, "ground_state": {"method": "r²SCAN+rVV10", "program": "dft", "energy_above_hull_meV_per_atom": 19, "magnetic_order": "none"}, "notes_on_the_results": {"notes": ["Two bands meet at the conduction bottom, to within 5 meV.", "Three bands meet at the valence top, to within 5 meV."]}, "run_times": {"this_property": ["r²SCAN+rVV10 single point with band energies, 4 runs (8 atoms, 3×3×3 k-mesh): from 33 s (bands at 26 k-points) to 70 s (bands at 60 k-points) on 4 vCPUs (Intel Xeon), summing to 3.3 min.", "r²SCAN+rVV10 single point with band energies, 2 runs (8 atoms, 3×3×3 k-mesh, bands at 320 k-points): 41 to 90 s each on 16 vCPUs.", "BoltzTraP2, band interpolation and Boltzmann transport (8 atoms, 5 bands, 137 irreducible k-points): 6 s on 4 vCPUs (Intel Xeon).", "Together these used 49 vCPU-minutes."]}}